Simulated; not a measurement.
{"formula": "As2O3", "space_group": "P2_1/c", "property": "relaxed structure and ground state", "method": {"name": "HSEsol", "program": "dft", "in_general": "The crystal is relaxed with density functional theory in a plane-wave PAW code, using HSEsol, a hybrid of PBEsol with a quarter of exact exchange at short range, with spin. DFT starts from a learned potential's guess (PET-MAD or PET-OMat) where that lies near the starting structure, and from the starting structure too where the guess goes far. A few collinear magnetic orders are tried wherever a moment survives, and the relaxation keeps the starting symmetry unless such an order lowers it. All this is at 0 K, for perfectly ordered crystals, without zero-point energy, spin–orbit coupling, a Hubbard U or long-range dispersion forces. Here r²SCAN relaxes each crystal first and searches its magnetic orders. HSEsol then relaxes it again on a coarser k-mesh, and its energy is corrected to the usual mesh by the change that r²SCAN shows between the two. In HSE06, where we tested it, that leaves an error of about 2 meV per atom in an insulator, and up to 20 in a metal. Where both functionals give a crystal no moments and a gap of over 0.15 eV, and r²SCAN shows that the coarser mesh displaces its structure, that is corrected in the same way.", "caveats": ["HSEsol keeps HSE06's screening length, which HSE06's authors chose partly by its agreement with 13 solids' measured band gaps, and this crystal may have been among them."]}, "values": {"volume_Å3_per_atom": 15.83, "density_g_per_cm3": 4.15, "formation_energy_eV_per_atom": -1.25, "band_gap_eV": 5.11, "least_direct_gap_eV": 5.33, "magnetic_order": "none"}, "structure": {"cell": {"a": 4.52, "b": 13.028, "c": 6.725, "beta": 126.94}, "sites": [["As", "4e", 0.1423, 0.1508, 0.1396], ["As", "4e", 0.2867, 0.1025, 0.7421], ["O", "4e", -0.0044, 0.604, 0.6557], ["O", "4e", 0.1409, 0.2174, 0.5688], ["O", "4e", 0.3213, 0.6436, 0.4597]], "relaxed_in": "HSEsol", "starting_structure": "a measured one from the Crystallography Open Database", "before_relaxation": {"space_group": "P2_1/c", "cell": {"a": 4.53, "b": 12.99, "c": 6.698, "beta": 128.56}, "sites": [["As", "4e", 0.1459, 0.1496, 0.1416], ["As", "4e", 0.2846, 0.1017, 0.7423], ["O", "4e", 0.01, 0.6025, 0.6613], ["O", "4e", 0.1271, 0.219, 0.5647], ["O", "4e", 0.3156, 0.6381, 0.4608]]}}, "measured": ["Measured at an unlisted temperature: a = 4.530 Å, b = 12.990 Å, c = 6.698 Å and β = 128.56° (Pertlik, Monatshefte für Chemie - Chemical Monthly, 1978; COD 9009693). The relaxed volume is 2.7% larger. In the measured cell, the relaxed fractional coordinates put every atom within 0.08 Å of its measured place."], "notes_on_the_results": {"notes": ["Relaxed As₂O₃: space group P2_1/c, 20 atoms in the primitive cell, 15.83 Å³ per atom, 4.15 g/cm³", "Neighbours: As1 has 3 O (2 at 1.78 and 1 at 1.79 Å) [AsO₃ trigonal pyramid]. As2 has 3 O (1 at 1.76 and 2 at 1.78 Å) [AsO₃ trigonal pyramid]. O1 has 2 As at 1.78 and 1.79 Å (125° apart). O2 has 2 As at 1.76 and 1.78 Å (135° apart). O3 has 2 As at 1.78 Å (126° apart).", "The strongest bonds, judged by their lengths, form layers, and the shortest contact between those is As–O at 3.40 Å.", "Formation energy: −1.250 eV per atom, from black As (space group Cmce; HSEsol puts this form 19 meV per atom lower than grey As) and O₂ molecules.", "Magnetism: no moments.", "r²SCAN had relaxed the crystal to 16.30 Å³ per atom.", "Band gap (HSEsol): 5.11 eV, indirect, from a point near k = (0.08, 0.06, 0.04) to a point near k = (0.36, 0, −0.61). The least direct gap is 5.33 eV, at a point near k = (0.31, 0, −0.58). On this structure r²SCAN's gap is 4.40 eV, and its least direct gap is 4.58 eV. Here k is in the reciprocal axes of the conventional cell."]}, "run_times": {"this_calculation": ["r²SCAN single point, 2 runs (20 atoms): 14 s (12 k-points) and 48 s (30 k-points, spin-polarised) on 4 vCPUs.", "r²SCAN single point (20 atoms, 112 k-points): 6 s on 16 vCPUs (AMD EPYC).", "r²SCAN relaxation, 2 runs (20 atoms): 13 s (112 k-points, 2 steps) and 46 s (30 k-points, 9 steps) on 16 vCPUs (AMD EPYC).", "HSEsol relaxation (20 atoms, 12 k-points, 7 steps): 4.2 min on 16 vCPUs (AMD EPYC).", "r²SCAN single point with band energies, 3 runs (20 atoms, 30 k-points): from 9 s (bands at 36 k-points) to 17 s (bands at 83 k-points) on 16 vCPUs (AMD EPYC), summing to 36 s.", "HSEsol single point with band energies (20 atoms, 16 k-points, bands at 5 k-points): 54 s on 16 vCPUs (AMD EPYC).", "Together these used 1.9 vCPU-hours."]}}